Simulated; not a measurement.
{"formula": "In3GaO6", "space_group": "Ia-3", "property": "point defect", "of": {"defect": "interstitial Ga"}, "method": {"name": "HSE06 supercell at one k-point, with the atoms held where r²SCAN left them after a search in PBEsol, and corrected for its size", "program": "VASP 6.6.1, with our DFT code for the band gap and the permittivities, and pydefect 0.10.1 for the correction", "known_error": "This sort of defect wasn't checked systematically, but donors' levels deeper than 0.1 eV were 0.3 eV from measured ones on average, and anion vacancies' 0.5 eV."}, "notes": ["Charges from +3 to +1 were calculated, in a supercell of 80 atoms whose images lie 9.9 Å apart. There, at one mean-value k-point, away from Γ, VASP relaxed six defect structures with PBEsol, and then, with r²SCAN, the best at each charge that the defect held. A relaxation stops, often at its first step in the second functional, once it is predicted to gain under 4 meV more in the first or 8 meV in the second, and that gain is counted. One that runs out of steps may have up to 50 meV left. The size correction (after Kumagai and Oba) uses a static permittivity of 11.2.", "Only its likeliest places were calculated, so a lower one may have been missed. Only the nearest neighbours are listed, so longer bonds may be left out.", "The remaining notes are on the crystal's structure and ground state.", "The gap of an oxide of Zn, Cd, In or tetravalent Sn in r²SCAN is often half the real one."], "caution": "Some of these results are doubtful; see the notes after them.", "structure": {"cell": {"a": 9.935}, "sites": [["In", "24d", 0.2864, 0, 0.25], ["Ga", "8a", 0, 0, 0], ["O", "48e", 0.0868, 0.1331, 0.6291]], "relaxed_in": "r²SCAN", "starting_structure": "an ordered model of a disordered alloy, made by putting other elements into a structure from the Materials Project or the Crystallography Open Database and relaxing it with the learned potential PET-OMat"}, "values": {"host_band_gap_eV": 2.75, "stable_charges": [3, 2, 1, 0], "further_charges_may_be_stable": true, "transition_levels": [{"charges": "+3/+2", "above_valence_band_eV": 2.54, "below_conduction_band_eV": 0.21, "kind": "shallow donor"}, {"charges": "+2/+1", "above_valence_band_eV": 2.65, "below_conduction_band_eV": 0.09, "kind": "shallow donor"}, {"charges": "+1/0", "above_valence_band_eV": 2.72, "below_conduction_band_eV": 0.02, "kind": "shallow donor"}]}, "ground_state": {"method": "r²SCAN", "program": "our DFT code", "energy_above_hull_meV_per_atom": 39, "magnetic_order": "none"}, "notes_on_the_results": {"notes": ["VASP then ran HSE06 on two of the defect's structures and on the perfect cell, with the atoms held. Those are the states that were stable in r²SCAN or might become so, and the hybrid hasn't tested any other charge. The valence-band top is the perfect cell's highest level, moved by r²SCAN's step from its k-point to the true top, and the gap of 2.7 eV is HSE06's by our DFT code.", "As the Fermi level rises through the gap, the defect's charge goes from +3 to +2, then +1, then 0. (+3/+2) is shallow: no deeper state of its electron was found, and a hydrogen-like model with a calculated band mass of 0.22 free-electron masses binds it by roughly 0.21 eV. (+2/+1) is shallow: no deeper state of its electron was found, and a hydrogen-like model with a calculated band mass of 0.22 free-electron masses binds it by roughly 0.094 eV. (+1/0) is shallow: no supercell had that charge, and a hydrogen-like model with a calculated band mass of 0.22 free-electron masses binds it by roughly 0.023 eV. No negative state was found to be stable in the gap.", "Counting from the valence-band top, the study from r²SCAN's energies, in the same gap, has (+3/+2) shallow, about 0.21 eV from the conduction-band bottom by a hydrogen-like model; (+2/+1) shallow, about 0.094 eV from the conduction-band bottom by a hydrogen-like model; (+1/0) shallow, about 0.023 eV from the conduction-band bottom by a hydrogen-like model.", "At a charge of +3, it has 4 O at 1.80 to 1.88 Å.", "At a charge of +2, HSE06 leaves a force of 1.0 eV/Å, net of any in the perfect cell, on an atom of a localised state that misses being stable by 0.33 eV, so that state might gain up to some tenths of an eV by relaxing.", "No run was made at a charge of 0, so a deeper state there isn't ruled out. No run was made at a negative charge, since the search stops where PBEsol shows no level of the defect's own for more electrons, so such a state isn't ruled out.", "A shallow level's depth isn't the hybrid's own, since the model takes its mass and permittivity from the study in r²SCAN. HSE06 often makes so wide a gap too narrow, by a few tenths of an eV or, in the widest, by over 2 eV, so levels may lie further from one edge or both than is given, and one just inside the true gap may be missed.", "The remaining notes are on the crystal's structure and ground state.", "Another structure of this formula, one from Alexandria in space group R-3, lies 19 meV per atom below the crystal."]}, "run_times": {"this_property": ["Our DFT code, r²SCAN single point (40 atoms, 3×3×3 k-mesh): 15 s on 4 vCPUs (Intel Xeon Platinum 8259CL).", "Our DFT code, HSE06 single point with band energies (40 atoms, 3×3×3 k-mesh, bands at 2 k-points): 2.5 min on 16 vCPUs (AMD EPYC).", "Our DFT code, r²SCAN single point with band energies (40 atoms, 32 k-points, bands at 4 k-points): 28 s on 4 vCPUs (AMD EPYC).", "Our DFT code, r²SCAN DFPT Γ-point phonons, permittivity and Born charges with their ground state (40 atoms, 32 k-points, 32-point k-mesh for the density and further k-points of its own for the field's response): 2.5 min on 16 vCPUs (AMD EPYC).", "pydefect, finite-size charge corrections, 10 runs: 2 to 3 s each on 4 vCPUs (AMD EPYC), summing to 24 s.", "Its runs, timed or not, include those on the perfect crystal, and the semilocal search for the defect's structures."]}}